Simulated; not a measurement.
{"material": "amorphous As₄₀Se₄₀Te₂₀", "nominal_atomic_percent": {"As": 40.0, "Se": 40.0, "Te": 20.0}, "how_its_cells_were_made": "A learned potential (a NEP) cooled 6 melts of about 100 atoms (starting temperature 1200 K) at 0.7 K/ps, under 0.3 GPa, and another, PET-MAD, annealed them. VASP, in r²SCAN+rVV10 without spin, then relaxed each glass's atoms and volume at 0 K. The melts were cooled under a load, which was chosen to bring six trial glasses near their measured densities. So fast a quench leaves more disorder than a real glass has, and the composition may really crystallise or unmix.", "cell": "Number 5 of 6. One cell's values scatter about the glass's.", "atoms_in_the_cell": {"As": 40, "Se": 40, "Te": 20}, "structure": {"method": "A learned potential's quench, last relaxed in r²SCAN+rVV10 by our DFT code.", "cubic_cell_side_angstrom": 14.403, "positions_angstrom": {"As": [[5.16, 5.83, 11.36], [7.91, 5.15, 0.36], [7.87, 10.18, 13.75], [9.04, 1.2, 10.65], [3.64, 9.6, 0.15], [8.64, 6.0, 8.85], [5.66, 1.92, 8.58], [7.6, 11.19, 3.49], [1.78, 13.69, 12.85], [10.12, 0.71, 6.33], [1.56, 3.0, 6.52], [4.39, 9.02, 10.74], [4.35, 13.01, 8.14], [0.65, 13.86, 6.89], [4.3, 5.07, 7.89], [0.24, 10.95, 5.4], [12.91, 3.89, 14.21], [11.5, 12.17, 11.44], [12.88, 8.88, 3.64], [3.38, 5.41, 3.99], [9.02, 3.19, 3.35], [11.09, 6.2, 2.14], [4.36, 6.61, 1.99], [12.82, 7.3, 9.3], [9.53, 9.57, 9.36], [12.26, 5.94, 11.37], [4.73, 1.62, 12.9], [7.01, 13.34, 12.94], [9.77, 6.22, 5.23], [0.3, 7.82, 12.62], [0.59, 6.25, 5.97], [12.24, 3.66, 5.37], [12.54, 1.04, 12.33], [7.41, 12.84, 6.59], [1.68, 5.69, 12.77], [6.13, 6.33, 9.12], [9.08, 13.95, 4.4], [7.2, 8.61, 1.21], [12.19, 1.19, 4.98], [10.06, 3.08, 12.01]], "Se": [[0.41, 8.28, 10.22], [3.15, 10.89, 8.07], [4.17, 3.39, 9.8], [1.86, 12.72, 5.14], [8.28, 12.26, 0.48], [1.02, 2.31, 4.24], [5.67, 3.58, 6.64], [11.09, 0.77, 9.5], [14.25, 13.92, 11.46], [8.41, 2.9, 1.02], [12.94, 12.4, 4.5], [5.68, 7.92, 12.47], [11.09, 4.23, 10.14], [5.97, 8.68, 8.86], [10.86, 13.82, 13.06], [1.14, 6.09, 3.65], [5.75, 9.74, 2.78], [11.94, 9.56, 9.52], [5.13, 13.29, 5.87], [2.34, 1.01, 7.64], [5.72, 0.12, 0.14], [12.06, 3.99, 2.07], [13.04, 7.51, 1.66], [3.17, 6.9, 10.36], [5.2, 0.24, 11.05], [10.13, 4.17, 6.45], [0.74, 9.64, 3.42], [12.96, 7.52, 5.7], [2.08, 8.08, 6.66], [7.96, 2.61, 8.96], [2.31, 1.52, 13.39], [9.26, 11.33, 11.05], [7.64, 10.55, 5.86], [0.58, 4.92, 0.42], [8.72, 7.54, 6.98], [10.07, 6.37, 14.38], [13.37, 1.53, 0.14], [9.17, 7.52, 10.65], [2.42, 7.75, 1.12], [5.91, 11.16, 12.66]], "Te": [[7.68, 4.16, 12.26], [0.1, 4.53, 11.02], [10.83, 0.63, 2.72], [10.76, 13.0, 7.73], [12.72, 11.55, 1.02], [4.4, 4.52, 0.38], [7.28, 1.56, 4.49], [2.98, 1.1, 3.21], [7.65, 5.48, 3.75], [12.27, 10.23, 13.14], [9.35, 9.46, 2.54], [0.82, 12.97, 0.94], [1.02, 12.02, 8.84], [6.75, 12.34, 9.07], [1.79, 10.01, 12.73], [4.3, 7.31, 5.7], [5.08, 2.74, 2.43], [13.5, 2.86, 7.53], [3.18, 11.68, 1.76], [10.77, 11.25, 5.33]]}}, "density": {"method": "The volume that VASP's r²SCAN+rVV10 gave after the learned potential's quench.", "known_error": "It was about 4% under the measured density in 32 chalcogenide glasses and films.", "g_per_cm3": 4.84}, "thermal_conductivity": {"method": "Calculated by the harmonic theory of Allen and Feldman, in r²SCAN+rVV10 without spin, by our plane-wave PAW DFT code. That relaxed the cell's atoms again at its volume, to 0.003 eV/Å, and found its force constants by perturbation theory, at 300 eV and Γ. They were interpolated to 4×4×4 wavevectors, with the long-ranged forces of the Born charges. A mode's diffusivity sums its couplings to the others by the heat flux, and we gave that sum's delta function a Gaussian's standard deviation of 0.35 meV, which is four spacings of the lower half of the modes. The modes have Bose–Einstein statistics, and the structure is frozen at every temperature. Anharmonicity, the long free paths of sound waves, any electrons' heat and a film's interfaces are left out.", "known_error": "It usually reads low, and it failed its check on changes. For about 35 chalcogenide glasses and films at room temperature, it gave a median of about 0.75 of the measured value, and 0.6 to 1.15 for eight in ten. Most bulk selenides read about 0.7, as did Ge₂Sb₂Te₅, the best-measured film, while one laboratory's films and two Te-rich glasses mostly read high. It followed the changes among bulk Ge–Ga–Se glasses, but among like tellurides it did worse than assuming none. Other temperatures are unchecked, and many such glasses soften or crystallise below 600 K.", "at_300_k_w_per_m_k": 0.148, "along_x_y_and_z_at_300_k_w_per_m_k": [0.15, 0.163, 0.131], "by_temperature_w_per_m_k": {"100 K": 0.135, "150 K": 0.142, "200 K": 0.145, "250 K": 0.147, "300 K": 0.148, "400 K": 0.149, "500 K": 0.149, "600 K": 0.149}}, "dielectric_response": {"method": "Perturbation theory in r²SCAN+rVV10 by our DFT code, on one shifted k-point, with the ions' part from the harmonic modes at Γ. One soft mode can dominate that part in a cell.", "known_error": "These weren't checked against measurements, and defect levels in a quenched cell's gap can inflate them. In 99 chalcogenide cells the electronic constant was a median 6% above that of a method in VASP, and the static one 9%.", "electronic_dielectric_constant": 11.6, "static_dielectric_constant": 19.1, "mean_born_charges_e": {"As": 1.65, "Se": -1.41, "Te": -0.47}}, "run_times": ["r²SCAN+rVV10 relaxation, perturbation theory with a field and Allen–Feldman sums in our DFT code (100 atoms): 1,106 s on 16 vCPUs (AMD EPYC)."]}